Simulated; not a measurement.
{"film": "amorphous Na₂Si₂O₅", "guest": "Rh", "method": "Plane-wave PAW DFT in our DFT code, at Γ, in fixed periodic cells with one added atom of the guest. Many starts were proposed by a learned potential, and r²SCAN found every structure here, with a cutoff of 330 eV, coarse grids and a held total spin. Energies are single points at those structures, with a free spin and the program's search for lower electronic states, in r²SCAN, r²SCAN+rVV10 and PBEsol at 570 eV, and in HSE06 and DD-PBE0 at 510 eV. (The cutoffs are smooth, and the program's warnings quote their upper ends, 10% higher.) Another method may prefer another site, spin or path than r²SCAN's. DD-PBE0 is PBE0 with 1/ε∞ of exact exchange, here 0.44. A full shell with a wide gap was tested for a magnetic state only in r²SCAN. There is no spin–orbit coupling, and no thermal or zero-point term. A cell's highest filled and lowest empty Kohn–Sham levels are given where they lie at the guest, shifted for its images, which can put them outside the gap.", "cells": "The film is modelled by 6 periodic cells, with no surface, which were chosen from 8 for a low energy, a wide gap and few dangling bonds. First the learned potential PET-MAD-S 1.6 quenched them from the melt at a median rate of about 70 K/ps, with springs to keep hot anions from pairing. r²SCAN, in an earlier build of our DFT code, then aged each by keeping whichever of over 100 local disturbances lowered it, and r²SCAN+rVV10 relaxed it to zero stress. This record uses 2 of them.", "check_against_measurements": "We found no measured energy of solution or charge level to check these against. Ten ions' bonds in silica, two silicate glasses and As₂Se₃ were a mean of 3.7% from those in X-ray absorption, and mostly too long, which missed our mark of 3%. The measured ions have compensating charges nearby, which these lack, and six are in a glass of another composition.", "known_errors": "Cells scatter by a median 0.14 eV, and in 10 trials another seed's first search moved the stablest energy by a mean of 0.15 eV (each about 6% of a typical one), and at worst by 0.65 eV. In cells four times as large, 9 energies at charge +1 moved by a mean of 0.02 eV (about 1%), 16 at +2 by 0.10 eV (2%), and 10 at higher charges by 0.25 eV (5%), and at worst by 0.53 eV. About a tenth of charged sites have a potential that is centred away from the guest, and can be further off. VASP's r²SCAN, at the same structures, differed from 21 energies of solution by a mean of 0.04 eV (1.5%). A search twice as hard found a site over 0.1 eV lower for 16 of 81 charges, and ended that much higher for 3. Real films have rarer and deeper sites, and other defects, than a few small cells do, and their density may differ.", "film_alone": {"atoms_in_a_cell": {"Na": 24, "O": 60, "Si": 24}, "density_g_per_cm3": 2.49, "r²SCAN_permittivity_at_Γ_as_a_median_of_three_cells": {"static": 5.92, "optical": 2.27}, "gap_at_Γ_eV": {"r²SCAN": 4.28, "r²SCAN+rVV10": 4.16, "PBEsol": 3.69, "HSE06": 5.36, "DD-PBE0": 8.0}}, "definitions": "An energy of solution is that of moving one atom from its own crystal (fcc Rh, relaxed in each semilocal method on a dense mesh), or from the vacuum, to the lowest site found in a cell. Any electrons go to or from the middle of that method's gap. A real contact sets another Fermi level, and each eV higher adds the charge × 1 eV, so a negative energy needn't mean that the metal dissolves. A charge is the whole cell's, and needn't be the guest's oxidation state. Its images are corrected by Kumagai and Oba's scheme. Charges from −1 to +3 were tried. A learned potential relaxed over 100 starts in a cell, in its voids and its bonds, and at each charge r²SCAN relaxed the lowest few and some others. In cell 1 r²SCAN also started from low sites found there for Ir, W and Ti. In cell 2 r²SCAN also started from low sites found there for Co and Zn. The guest replaces no atom, so a slow reaction with the film could end lower. A charge has values only if r²SCAN leaves no loose electron, hole or spin in the film in at least half of the cells, though the film's own bonds may take up or give a pair of electrons. A level under 0 or over the gap lies in a band. Two of the film's atoms count as bonded up to 0.33 Å over their covalent radii's sum, unless both are Si, Ge, B or P and they share two or more N, O or C neighbours. A bond is listed as broken or made only if their distance also changes by over 0.5 Å, and a metal's contacts with metals, Si or Ge aren't listed.", "stablest_charge_at_mid-gap": {"r²SCAN": "+1", "r²SCAN+rVV10": "+1", "PBEsol": "+1", "HSE06": "+2", "DD-PBE0": "+2"}, "its_mean_energy_of_solution_eV": {"from_its_crystal": {"r²SCAN": 2.3, "r²SCAN+rVV10": 2.24, "PBEsol": 2.64}, "from_the_free_atom": {"r²SCAN": -3.11, "r²SCAN+rVV10": -3.54, "PBEsol": -4.03, "HSE06": -3.0, "DD-PBE0": -3.44}}, "references'_moments_μB": {"the_free_atom": 3.0}, "mean_charge_levels_over_the_valence_edge_eV": {"r²SCAN": {"+3/+2": 0.21, "+2/+1": 1.97, "+1/−1": 2.92}, "r²SCAN+rVV10": {"+3/+2": 0.21, "+2/+1": 1.95, "+1/−1": 2.92}, "PBEsol": {"+3/+2": 0.07, "+2/+1": 1.57, "+1/−1": 2.54}, "HSE06": {"+3/+2": 0.83, "+2/+1": 2.81, "+1/−1": 3.86}, "DD-PBE0": {"+3/+2": 2.23, "+2/+1": 4.48, "+1/−1": 5.71}}, "methods_agree_on": {"the_stablest_charge": false, "the_sign_from_its_crystal": true, "the_sign_from_the_free_atom": true}, "by_charge": {"−1": {"mean_from_its_crystal_eV": {"r²SCAN": 3.86, "r²SCAN+rVV10": 3.92, "PBEsol": 4.02}, "mean_from_the_free_atom_eV": {"r²SCAN": -1.55, "r²SCAN+rVV10": -1.87, "PBEsol": -2.65, "HSE06": -0.51, "DD-PBE0": 0.46}, "r²SCAN_lowest_sites": {"cell 1": {"from_its_crystal_eV": 3.86, "charge_correction_in_that_eV": 0.36, "film's_bonds_changed": {"broken": {"Na–O": 8, "Si–O": 1}, "made": {"Na–O": 7}}, "guest's_Bader_charge_e": -0.44, "cell's_moment_μB": 0, "highest_filled_level": {"over_the_film's_valence_edge_eV": 2.95, "share_on_the_guest": 0.83}, "atoms_within_3.6_Å_of_the_guest_xyz": "O -0.28 -2.04 -0.26; Si 1.67 -0.46 1.35; O 0.18 2.23 -0.05; O -2.10 0.41 -1.29; O -2.61 0.88 1.34; Na 1.97 -1.59 -1.73; Na -1.53 -1.63 -2.11; Na -0.76 2.17 2.10; Si -3.15 0.37 -0.07; Na 0.93 0.86 -2.91; Na -1.29 -0.57 2.85; O 1.29 0.03 2.91; O 3.12 0.30 1.02; Si -0.89 -3.09 0.76; O 2.28 -2.01 1.61; O 2.94 0.65 -1.76; Si 1.37 3.27 -0.14; Na -1.76 2.56 -1.77"}, "cell 2": {"from_its_crystal_eV": 3.85, "charge_correction_in_that_eV": 0.32, "film's_bonds_changed": {"broken": {"Si–O": 1}}, "neighbours_Å": "O 1.98, O 2.15, Si 2.16, O 2.68, Na 2.95, Na 3.37", "guest's_Bader_charge_e": -0.55, "cell's_moment_μB": 0, "highest_filled_level": {"over_the_film's_valence_edge_eV": 2.6, "share_on_the_guest": 0.8}, "atoms_within_3.6_Å_of_the_guest_xyz": "O -1.00 1.60 0.60; O 0.82 -1.79 -0.87; Si 0.32 -0.78 1.99; O -0.42 -0.27 -2.63; Na 2.87 -0.69 -0.05; Si 0.33 -3.00 0.23; Si 0.67 -1.55 -2.53; O 0.68 -2.41 1.75; Si -0.24 2.67 1.56; O -0.95 -0.73 3.10; Na 2.18 2.50 -0.57; O -1.32 -3.09 0.22; Na -2.64 0.81 1.97; O 1.64 -0.36 2.98; O 1.16 2.05 -2.56; Si 0.74 0.77 -3.38; O 0.83 2.12 2.74"}}}, "0": {"mean_from_its_crystal_eV": {"r²SCAN": 3.13, "r²SCAN+rVV10": 3.12, "PBEsol": 3.52}, "mean_from_the_free_atom_eV": {"r²SCAN": -2.28, "r²SCAN+rVV10": -2.66, "PBEsol": -3.16, "HSE06": -1.61, "DD-PBE0": -1.18}, "r²SCAN_lowest_sites": {"cell 1": {"film's_bonds_changed": {"broken": {"Na–O": 4, "Si–O": 1}, "made": {"Na–O": 4, "Si–O": 1}}, "neighbours_Å": "O 2.04, O 2.05, Na 2.79, Na 2.84", "guest's_Bader_charge_e": -0.11, "cell's_moment_μB": 1.0, "guest's_Hirshfeld_moment_μB": 0.89, "highest_filled_level": {"over_the_film's_valence_edge_eV": 2.67, "share_on_the_guest": 0.82}, "lowest_empty_level": {"over_the_film's_valence_edge_eV": 3.83, "share_on_the_guest": 0.82}, "atoms_within_3.6_Å_of_the_guest_xyz": "O 1.48 -0.66 1.24; O -1.57 0.72 -1.11; Na -1.42 -0.96 2.21; Na -0.67 -2.60 -0.92; Na 2.34 1.42 0.85; Na -2.07 2.09 0.55; Si -1.83 -0.28 -2.36; Si 1.48 -2.24 1.34; O -0.33 -0.24 -3.15; O 1.72 2.41 -1.36; O 1.54 -3.09 -0.07; O 1.59 -1.98 -2.41; O 0.17 -2.74 2.18; Si 1.22 -0.66 -3.25; Na -0.24 2.14 -2.86; O -2.52 -2.42 0.86"}, "cell 2": {"from_its_crystal_eV": 3.07, "film's_bonds_changed": {"broken": {"Na–O": 7, "Si–O": 2}, "made": {"Na–O": 7, "Si–O": 2}}, "neighbours_Å": "O 2.11, O 2.11, Si 2.25, O 2.39, O 2.58", "guest's_Bader_charge_e": 0.05, "cell's_moment_μB": 1.0, "guest's_Hirshfeld_moment_μB": 0.87, "highest_filled_level": {"over_the_film's_valence_edge_eV": 1.51, "share_on_the_guest": 0.77}, "lowest_empty_level": {"over_the_film's_valence_edge_eV": 3.29, "share_on_the_guest": 0.73}, "atoms_within_3.6_Å_of_the_guest_xyz": "O -1.32 1.59 -0.39; O 1.31 -1.65 -0.05; Si 1.58 1.57 -0.29; O -1.94 -1.38 -0.22; O -0.90 0.52 2.36; Na -2.83 0.37 0.80; Na 1.93 -0.92 2.06; O 0.73 -1.19 -2.68; Si 1.81 -1.91 -1.56; Na -0.47 1.50 -2.67; O 0.85 2.96 0.46; Si -0.73 3.03 -0.06; O 1.70 1.89 -1.85; Na -0.48 -3.13 0.10; O 3.08 1.46 0.43; Si -2.57 -1.57 -1.66; O -2.42 -0.16 -2.60"}}}, "+1": {"mean_from_its_crystal_eV": {"r²SCAN": 2.3, "r²SCAN+rVV10": 2.24, "PBEsol": 2.64}, "mean_from_the_free_atom_eV": {"r²SCAN": -3.11, "r²SCAN+rVV10": -3.54, "PBEsol": -4.03, "HSE06": -2.87, "DD-PBE0": -2.96}, "r²SCAN_lowest_sites": {"cell 1": {"from_its_crystal_eV": 2.14, "charge_correction_in_that_eV": 0.14, "film's_bonds_changed": {"broken": {"Na–O": 22, "Si–O": 1}, "made": {"Na–O": 21, "Si–O": 1}}, "neighbours_Å": "O 2.01, O 2.07, O 2.20, O 2.21, Na 2.74, Na 2.79", "guest's_Bader_charge_e": 0.48, "cell's_moment_μB": 0, "highest_filled_level": {"over_the_film's_valence_edge_eV": 2.51, "share_on_the_guest": 0.84}, "atoms_within_3.6_Å_of_the_guest_xyz": "O -0.25 1.98 -0.29; O -2.06 -0.07 -0.14; O 2.16 0.39 0.04; O 0.04 -2.19 0.34; Na 1.87 -1.80 -0.89; Na 0.66 0.70 2.62; Si -2.67 0.37 1.28; Si 0.15 2.40 -1.77; Na -2.00 -2.25 -0.69; Si 2.60 1.81 -0.56; O -1.81 0.57 2.61; O -0.60 1.51 -2.99; O 1.80 2.11 -2.01; Si 0.13 -3.21 1.53"}, "cell 2": {"from_its_crystal_eV": 2.45, "charge_correction_in_that_eV": 0.11, "film's_bonds_changed": {"broken": {"Na–O": 13, "Si–O": 1}, "made": {"Na–O": 11, "Si–O": 1}}, "neighbours_Å": "O 2.06, O 2.10, O 2.11, O 2.23, Na 2.62", "guest's_Bader_charge_e": 0.46, "cell's_moment_μB": 0, "highest_filled_level": {"over_the_film's_valence_edge_eV": 2.18, "share_on_the_guest": 0.81}}}}, "+2": {"mean_from_its_crystal_eV": {"r²SCAN": 2.46, "r²SCAN+rVV10": 2.37, "PBEsol": 2.92}, "mean_from_the_free_atom_eV": {"r²SCAN": -2.94, "r²SCAN+rVV10": -3.42, "PBEsol": -3.75, "HSE06": -3.0, "DD-PBE0": -3.44}, "r²SCAN_lowest_sites": {"cell 1": {"from_its_crystal_eV": 2.27, "charge_correction_in_that_eV": 0.86, "film's_bonds_changed": {"broken": {"Na–O": 21, "Si–O": 1}, "made": {"Na–O": 21, "Si–O": 1}}, "neighbours_Å": "O 2.00, O 2.01, O 2.03, O 2.17, Na 2.99", "guest's_Bader_charge_e": 1.0, "cell's_moment_μB": 1.0, "guest's_Hirshfeld_moment_μB": 0.87, "highest_filled_level": {"over_the_film's_valence_edge_eV": 0.6, "share_on_the_guest": 0.7}, "lowest_empty_level": {"over_the_film's_valence_edge_eV": 1.56, "share_on_the_guest": 0.8}, "atoms_within_3.6_Å_of_the_guest_xyz": "O -0.29 1.94 -0.36; O -2.00 -0.13 -0.12; O 1.99 0.39 0.01; O -0.01 -2.14 0.38; Na 0.57 0.63 2.86; Si -2.72 0.33 1.27; Si 0.11 2.42 -1.84; Na 1.52 -2.49 -1.17; Si 2.52 1.81 -0.59; O -1.83 0.50 2.58; Na -2.10 -2.36 -0.63; O 1.74 2.10 -2.06; O -0.66 1.52 -3.02; Si 0.07 -3.19 1.56"}, "cell 2": {"from_its_crystal_eV": 2.65, "charge_correction_in_that_eV": 0.71, "film's_bonds_changed": {"broken": {"Na–O": 31, "Si–O": 1}, "made": {"Na–O": 30, "Si–O": 1}}, "neighbours_Å": "O 2.06, O 2.07, O 2.13, O 2.14, O 2.38", "guest's_Bader_charge_e": 1.02, "cell's_moment_μB": 1.0, "guest's_Hirshfeld_moment_μB": 0.83, "highest_filled_level": {"over_the_film's_valence_edge_eV": 0.64, "share_on_the_guest": 0.72}, "lowest_empty_level": {"over_the_film's_valence_edge_eV": 2.21, "share_on_the_guest": 0.74}, "atoms_within_3.6_Å_of_the_guest_xyz": "O 1.51 -0.77 1.17; O 0.41 1.87 0.77; O -0.37 -1.84 -1.00; O -2.02 0.51 -0.46; O 0.44 0.23 -2.32; Si 0.03 -1.30 -2.48; Na -2.21 -1.85 0.27; Si 1.52 2.76 0.01; Na 1.92 -2.47 -0.54; Na -0.87 2.01 -2.32; Si 1.33 -1.47 2.58; Na -2.41 0.70 2.19; Na 3.45 0.30 0.62; O 1.15 2.98 -1.59"}}}, "+3": {"mean_from_its_crystal_eV": {"r²SCAN": 4.4, "r²SCAN+rVV10": 4.24, "PBEsol": 4.7}, "mean_from_the_free_atom_eV": {"r²SCAN": -1.01, "r²SCAN+rVV10": -1.55, "PBEsol": -1.98, "HSE06": -1.15, "DD-PBE0": -1.67}, "r²SCAN_lowest_sites": {"cell 1": {"from_its_crystal_eV": 4.28, "charge_correction_in_that_eV": 2.16, "film's_bonds_changed": {"broken": {"Na–O": 22, "Si–O": 1}, "made": {"Na–O": 19, "Si–O": 1}}, "neighbours_Å": "O 1.94, O 1.99, O 2.01, O 2.06, Na 3.06", "guest's_Bader_charge_e": 1.39, "cell's_moment_μB": 2.0, "guest's_Hirshfeld_moment_μB": 1.49, "lowest_empty_level": {"over_the_film's_valence_edge_eV": -0.28, "share_on_the_guest": 0.68}, "atoms_within_3.6_Å_of_the_guest_xyz": "O -0.27 1.87 -0.46; O -1.94 -0.17 -0.39; O 1.97 0.42 0.02; O 0.09 -2.04 0.29; O -1.52 0.42 2.18; Si -2.64 0.28 1.04; Na 0.77 0.63 2.89; Si 0.18 2.38 -1.94; Si 2.59 1.78 -0.65; Na -2.04 -2.46 -0.84; Na 1.59 -2.63 -1.30; O 1.81 2.04 -2.11; Si 0.17 -3.13 1.48; O -0.57 1.49 -3.13"}, "cell 2": {"from_its_crystal_eV": 4.51, "charge_correction_in_that_eV": 1.93, "film's_bonds_changed": {"broken": {"Na–O": 31, "Si–O": 1}, "made": {"Na–O": 32, "Si–O": 1}}, "neighbours_Å": "O 1.97, O 2.01, O 2.03, O 2.08, O 2.28", "guest's_Bader_charge_e": 1.41, "cell's_moment_μB": 2.0, "guest's_Hirshfeld_moment_μB": 1.46, "highest_filled_level": {"over_the_film's_valence_edge_eV": -1.11, "share_on_the_guest": 0.63}, "lowest_empty_level": {"over_the_film's_valence_edge_eV": -0.13, "share_on_the_guest": 0.68}, "atoms_within_3.6_Å_of_the_guest_xyz": "O 0.46 1.77 0.73; O 1.47 -0.87 1.05; O -1.97 0.39 -0.32; O -0.37 -1.81 -0.95; O 0.55 0.19 -2.20; Si 0.10 -1.33 -2.44; Na -2.30 -2.04 0.28; Si 1.57 2.70 -0.01; Si 1.35 -1.52 2.52; Na 2.01 -2.61 -0.58; Na -2.43 0.62 2.32; Na -0.76 1.97 -2.77; O 1.22 2.89 -1.61; Si -3.30 0.68 -1.15"}}}}, "doubts": ["Some of these results are doubtful; see the notes after them."], "notes_on_the_results": {"doubts": ["At charge +2 in cell 1, the program questions the state or energy in PBEsol (changed_orbitals)."]}, "run_times": ["the guest's starting places, by geometry alone, 2 runs: 30 to 31 s each on 4 vCPUs (Intel Xeon).", "relaxations with a learned potential, and not DFT, 20 runs (109 atoms): 4 to 52 s each on one shared H100.", "relaxations at each charge, in r²SCAN at the searches' cutoff, in our DFT code, 2 runs (109 atoms): 249 to 262 s each on one H100.", "relaxations at each charge, in r²SCAN at the searches' cutoff, in our DFT code, 10 runs (109 atoms): 341 to 1,791 s each on 4 vCPUs (AMD EPYC, AMD EPYC 9755, Intel Xeon).", "relaxations of the film with the guest taken out, in r²SCAN at the searches' cutoff, in our DFT code, 7 runs (108 atoms): 170 to 759 s each on 4 vCPUs (AMD EPYC 9755).", "single points in r²SCAN, with the search for lower states, in our DFT code, 7 runs (108 atoms): 80 to 264 s each on 8 vCPUs (AMD EPYC 9755).", "single points in r²SCAN, then r²SCAN+rVV10, then PBEsol, with the search for lower states, in our DFT code, 12 runs (108 to 109 atoms): 43 to 374 s each on 8 vCPUs (AMD EPYC, AMD EPYC 9755).", "single points in HSE06, then DD-PBE0, with the search for lower states, in our DFT code, 2 runs (108 atoms): 13 to 14 s each on one H200.", "single points in HSE06, then DD-PBE0, with the search for lower states, in our DFT code (109 atoms): 993 s on 16 vCPUs (AMD EPYC 9755).", "single points in HSE06, then DD-PBE0, with the search for lower states, in our DFT code, 9 runs (109 atoms): 29 to 71 s each on one H100.", "the free atom in r²SCAN, in our DFT code (1 atoms): 34 s on 8 vCPUs (AMD EPYC).", "the free atom in r²SCAN+rVV10, in our DFT code (1 atoms): 91 s on 8 vCPUs (Intel Xeon).", "the free atom in PBEsol, in our DFT code (1 atoms): 21 s on 8 vCPUs (AMD EPYC).", "the free atom in HSE06, in our DFT code (1 atoms): 59 s on 8 vCPUs (Intel Xeon).", "the free atom in DD-PBE0, in our DFT code (1 atoms): 52 s on 8 vCPUs (AMD EPYC).", "the guest's own crystal, relaxed in r²SCAN, in our DFT code (1 atoms): 12 s on 8 vCPUs (AMD EPYC).", "the guest's own crystal, relaxed in r²SCAN+rVV10, in our DFT code (1 atoms): 25 s on 8 vCPUs (Intel Xeon).", "the guest's own crystal, relaxed in PBEsol, in our DFT code (1 atoms): 13 s on 8 vCPUs (AMD EPYC)."]}